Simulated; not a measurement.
{"formula": "Cs2In3", "space_group": "I4/mmm", "property": "Seebeck coefficient against doping and temperature", "of": {"carriers": "holes"}, "method": {"name": "Boltzmann equation at a constant relaxation time, on HSE06's bands with spin–orbit coupling, as our own script fitted them to its levels and r²SCAN's", "program": "The DFT code and BoltzTraP2 26.3.1", "known_error": "In our tests on five undoped semimetals at 300 K, it had the wrong sign in two, and missed the measured coefficients by 8 to 79 μV/K, while it gave another, Fe₂VAl, a false gap of about 1 eV. In later tests with the DFT code on ScAs and WSi₂, whose bands overlap by over 1 eV, it had the right signs, and missed their small coefficients by up to 7 μV/K. In our tests on 16 doped crystals with gaps under 1 eV in r²SCAN, it missed 66 measured coefficients by 20 μV/K in the median, and nine in ten by under 70."}, "notes": ["BoltzTraP2 interpolated the bands from 212 k-points that symmetry leaves distinct, and misses further points near the edges by about 1 meV.", "The undoped values hang on the gap, and the coefficient above all on the assumption that electrons and holes have the same relaxation time.", "Each mass is that of one parabolic band with as many holes and the same conductivity or Seebeck coefficient. Those are of the holes alone, and count the undoped crystal's own among them.", "The values without an axis are for grains of all orientations side by side.", "While one sign of carrier conducts, the coefficient depends on how the relaxation time changes with energy, and not on its length. The second set of values has scattering in proportion to the density of states, which in doped crystals missed measurements by more, nearly always falling short, and sometimes had the wrong sign.", "Doping only moves the Fermi level in the static crystal's bands, which is crude at 10²¹ per cm³. Phonon drag and polarons are left out, and whether the crystal can be so doped or so heated isn't calculated."], "caution": "Some of these results are doubtful; see the notes after them.", "values": {"net_doping_per_cm3": [1e+18, 1e+19, 1e+20, 1e+21], "seebeck_coefficient_microvolt_per_K": {"300 K": [-43, 260, 106, 21], "600 K": [-146, -52, 153, 52], "900 K": [-118, -97, 105, 85]}, "seebeck_coefficient_with_scattering_by_density_of_states_microvolt_per_K": {"300 K": [-228, 180, 77, -8], "600 K": [-184, -164, 86, -6], "900 K": [-135, -135, -28, 6]}, "seebeck_coefficient_by_axis_microvolt_per_K": {"a": {"300 K": [-63, 262, 109, 18], "600 K": [-145, -54, 154, 48], "900 K": [-109, -89, 106, 82]}, "c": {"300 K": [279, 238, 76, 45], "600 K": [-160, -16, 148, 84], "900 K": [-217, -189, 92, 108]}}, "conductivity_over_relaxation_time_1e18_per_ohm_m_s": {"300 K": [0.16, 0.55, 4.7, 24], "600 K": [1.9, 1.6, 4.2, 24], "900 K": [4.6, 4.2, 4.7, 24]}, "conductivity_over_relaxation_time_by_axis_1e18_per_ohm_m_s": {"a": {"300 K": [0.22, 0.74, 6.5, 33], "600 K": [2.7, 2.2, 5.9, 33], "900 K": [6.3, 5.8, 6.5, 32]}, "c": {"300 K": [0.028, 0.17, 1.1, 7.8], "600 K": [0.3, 0.28, 0.93, 7.7], "900 K": [1.2, 1.1, 1.1, 7.4]}}, "undoped_seebeck_coefficient_microvolt_per_K": {"300 K": -250, "600 K": -154, "900 K": -121}, "undoped_seebeck_coefficient_with_scattering_by_density_of_states_microvolt_per_K": {"300 K": -313, "600 K": -184, "900 K": -135}, "undoped_seebeck_coefficient_by_axis_microvolt_per_K": {"a": {"300 K": -261, "600 K": -152, "900 K": -111}, "c": {"300 K": 82, "600 K": -175, "900 K": -220}}, "undoped_conductivity_over_relaxation_time_1e18_per_ohm_m_s": {"300 K": 0.21, "600 K": 1.9, "900 K": 4.6}, "undoped_conductivity_over_relaxation_time_by_axis_1e18_per_ohm_m_s": {"a": {"300 K": 0.3, "600 K": 2.8, "900 K": 6.3}, "c": {"300 K": 0.019, "600 K": 0.31, "900 K": 1.2}}, "undoped_carriers_of_each_sign_per_cm3": {"300 K": 6.3e+17, "600 K": 8.1e+18, "900 K": 2.6e+19}, "fermi_level_below_the_valence_band_top_eV": {"300 K": [-0.07, -0.02, 0.07, 0.36], "600 K": [-0.1, -0.08, 0.05, 0.34], "900 K": [-0.12, -0.1, 0.01, 0.32]}, "conductivity_mass_in_electron_masses": {"300 K": [0.51, 0.52, 0.6, 1.2], "600 K": [0.63, 0.63, 0.68, 1.2], "900 K": [0.74, 0.74, 0.78, 1.2]}, "seebeck_mass_in_electron_masses": {"300 K": [0.84, 0.84, 0.84, 0.7], "600 K": [0.81, 0.81, 0.78, 0.87], "900 K": [0.79, 0.79, 0.79, 1.0]}, "highest_power_factor_over_relaxation_time_1e10_W_per_m_K2_s": {"300 K": 5.8, "600 K": 11, "900 K": 17}, "doping_at_that_power_factor_per_cm3": {"300 K": 5e+19, "600 K": 1e+20, "900 K": 1e+21}, "seebeck_coefficient_at_that_power_factor_microvolt_per_K": {"300 K": 152, "600 K": 134, "900 K": 85}, "with_a_coefficient_of_at_least_100_microvolt_per_K": {"highest_power_factor_over_relaxation_time_1e10_W_per_m_K2_s": {"900 K": 15}, "doping_at_that_power_factor_per_cm3": {"900 K": 5e+20}, "seebeck_coefficient_at_that_power_factor_microvolt_per_K": {"900 K": 101}}, "gap_of_these_bands_eV": 0.16}, "structure": {"cell": {"a": 6.97, "c": 16.777}, "sites": [["Cs", "4d", 0, 0.5, 0.25], ["Cs", "4e", 0, 0, 0.3881], ["In", "4e", 0, 0, 0.1392], ["In", "8i", 0.2949, 0, 0]], "relaxed_in": "r²SCAN", "starting_structure": "a calculated one from the Materials Project"}, "ground_state": {"method": "r²SCAN", "program": "dft", "energy_above_hull_meV_per_atom": 0, "magnetic_order": "none"}, "notes_on_the_results": {"notes": ["The bands are r²SCAN's, corrected by a fit to HSE06's own levels at 35 k-points. Near the edges the fit misses a point that is left out of it by about 5 meV, on average.", "The bands have a gap of 0.16 eV, against next to no gap or overlap in r²SCAN with spin–orbit coupling. HSE06 was made self-consistent on a thin k-mesh, which can widen a narrow gap by about 0.05 eV.", "Within 0.3 eV of their top, the valence bands have maxima at the zone-boundary point k = (0.5, 0.5, 0) (2 valleys). Here k is in the reciprocal axes of the conventional cell. Valleys with a barrier of under 15 meV between them count as one.", "If the real crystal has a gap, even HSE06 may leave it too narrow or closed, since the structure was relaxed without one, which can move the bonds that set it.", "The undoped crystal's own electrons and holes change the coefficient by 10 μV/K or more up to 10¹⁹ per cm³ at 300 K, up to 10²⁰ at 600 K and up to 10²⁰ at 900 K, and the second set's often at heavier doping and lower temperature too. Those values, of which some even have their sign reversed, hang on the gap, and on giving electrons and holes the same relaxation time.", "The highest power factor is sought among the dopings of 10¹⁷ to 10²¹ per cm³ that give the coefficient the carriers' own sign, and leave the Fermi level within 0.5 eV of the gap. At 900 K it is still rising at one of those limits. At 900 K its coefficient is under 100 μV/K in size, so the carriers' own conduction of heat would leave a poor thermoelectric.", "The remaining notes are on the crystal's structure and ground state.", "The crystal's relaxation began in space group I-4m2 with 10 atoms in the primitive cell, and ended within 0.03 Å of the higher symmetry of space group I4/mmm.", "The ground state's bands, in r²SCAN, touch or overlap only slightly, and that functional can close a real gap."]}, "run_times": {"this_property": ["r²SCAN+SOC single point with band energies, 6 runs (10 atoms, 75 k-points): from 10 s (bands at 16 k-points) to 50 s (bands at 75 k-points) on 16 vCPUs, summing to 2.1 min.", "Gaussian-process model of a hybrid's correction to the bands, 3 runs: 1 s each on 4 vCPUs (Intel Xeon), summing to 3 s.", "HSE06+SOC single point with band energies, 2 runs (10 atoms, 9 k-points, light settings): 74 s (bands at 14 k-points) and 77 s (bands at 18 k-points) on 16 vCPUs (AMD EPYC).", "BoltzTraP2, band interpolation and Boltzmann transport (10 atoms, 8 bands, 212 irreducible k-points): 6 s on 4 vCPUs (Intel Xeon).", "BoltzTraP2, band interpolation and search for valleys (10 atoms, 8 bands, 212 irreducible k-points): 5 s on 4 vCPUs (Intel Xeon).", "Together these used 75 vCPU-minutes."]}}